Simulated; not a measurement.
{"formula": "RbPd2O3", "space_group": "R-3m", "property": "spin–orbit splittings at the band edges", "method": {"name": "r²SCAN with spin–orbit coupling", "program": "dft", "known_error": "In our tests on 11 semiconductors with no atom heavier than tellurium, r²SCAN's split-off energies were typically 5% under the measured ones (in Carrier and Wei, arXiv:cond-mat/0403409), while its gaps are usually too narrow, and its spin splittings have had only one test against measurement (Sakano et al., arXiv:1205.3005)."}, "notes": ["The bands, and so the gap, were made self-consistent with spin–orbit coupling, with no atom moved.", "The crystal has an inversion, which with time reversal keeps every level twofold, so no band's spins are split.", "Coordinates of k are in the reciprocal axes of the conventional cell."], "caution": "The crystal's structure or ground state is in some doubt; see the notes after the results.", "structure": {"cell": {"a": 6.157, "c": 19.263}, "sites": [["Rb", "6c", 0, 0, 0.1703], ["Pd", "3a", 0, 0, 0], ["Pd", "9e", 0.5, 0, 0], ["O", "18h", 0.1666, 0.8334, 0.7181]], "relaxed_in": "r²SCAN", "starting_structure": "a calculated one, made by putting other elements into a structure from the Materials Project or the Crystallography Open Database and relaxing it with the learned potential PET-OMat"}, "values": {"r²SCAN_gap_without_the_coupling_eV": 0.7, "r²SCAN_gap_with_the_coupling_eV": 0.6, "valence_top_at": "Γ", "conduction_bottom_at": "near k = (0.5, 0, 0.25)", "valence_spin_splitting_meV": 0, "valence_spin_splitting_coefficient_α_eV_Å": 0, "conduction_spin_splitting_meV": 0, "conduction_spin_splitting_coefficient_α_eV_Å": 0}, "ground_state": {"method": "r²SCAN", "program": "dft", "energy_above_hull_meV_per_atom": 0, "magnetic_order": "none"}, "notes_on_the_results": {"notes": ["Without the coupling, neither edge is a threefold level that lies clear of the other bands, so no split-off energy is given.", "The remaining notes are on the crystal's structure and ground state.", "In our tests on compounds of Rh, Ir, Pd, Pt or Au with oxygen or a halogen, so narrow a gap in r²SCAN was typically 45 to 65% narrower than HSE06's, which may itself be too wide."]}, "run_times": {"this_property": ["r²SCAN+SOC single point with band energies (12 atoms, 108 k-points, with a search for the band edges over many further k-points): 8 s on 16 vCPUs (AMD EPYC)."]}}